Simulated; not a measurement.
{"formula": "PdAu3Al", "space_group": "C2/m", "property": "Bader charges", "method": {"name": "r²SCAN, with Bader's analysis of the density", "program": "our DFT code", "known_error": "In our tests on over 100 crystals, our DFT code's and VASP's mean charges of an element differed by 0.01 e in the median, and by about 0.3 e at most, in perchlorates, where our DFT code's match a calculation with all the electrons."}, "notes": ["Sites are numbered by element in the order of the structure's list, and are given only where an element's atoms differ by 0.05 e or more.", "A Bader charge is not an oxidation state: in a salt it's usually smaller, and in an alloy it also counts how the atoms share the space.", "Our own script averages the atoms' charges, and gives any maximum of the density on a bond between two like atoms of a non-metal or metalloid to those atoms.", "Electrons between the atoms, as in an electride, count as an atom's unless the density has a maximum there.", "The values leave out spin–orbit coupling."], "structure": {"cell": {"a": 12.047, "b": 2.94, "c": 9.361, "beta": 98.55}, "sites": [["Pd", "4i", 0.041, 0, 0.162], ["Au", "4i", 0.1161, 0, 0.4601], ["Au", "4i", 0.2549, 0, 0.7317], ["Au", "4i", 0.3504, 0, 0.0401], ["Al", "4i", 0.4364, 0, 0.3185]], "relaxed_in": "r²SCAN", "starting_structure": "a calculated one from the Alexandria database"}, "values": {"mean_charges_e": {"Pd": -0.51, "Au": -0.5, "Al": 2.02}, "charges_of_unlike_sites_e": {"Au1": -0.78, "Au2": -0.45, "Au3": -0.27}, "mean_basin_volumes_Å3": {"Pd": 17.3, "Au": 19.6, "Al": 5.8}}, "ground_state": {"method": "r²SCAN", "program": "our DFT code", "energy_above_hull_meV_per_atom": 52, "magnetic_order": "none"}, "run_times": {"this_property": ["Our DFT code, r²SCAN single point with Bader charges (10 atoms, 648 k-points): 16 s on 16 vCPUs (AMD EPYC)."]}}